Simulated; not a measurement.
{"formula": "NiPd6Al", "space_group": "Cmmm", "property": "plasma frequency and Fermi velocity", "method": {"name": "r²SCAN", "program": "The DFT code and BoltzTraP2 26.3.1", "known_error": "In our tests on 28 metals, its plasma frequencies missed the measured ones by 13% in the median and were mostly too high, most of all in the magnets Fe and FeSn, at 1.7 and 2.6 times the measured."}, "notes": ["BoltzTraP2 interpolated the bands from 14300 irreducible k-points. The sums over the Fermi surface are at 300 K, without spin–orbit coupling, averaged over magnetic domains. The plasma frequency is Drude's, unscreened. All electrons are taken to have one mean free path λ, which isn't calculated. Correlations that make electrons heavier are left out.", "These are the figures of the magnetic order that is given, and can change much with that order.", "The remaining notes are on the crystal's structure and ground state.", "r²SCAN can give a metal moments that are too large, or that the real one lacks, and can choose the wrong order."], "values": {"plasma_frequency_eV": 3.41, "rms_fermi_velocity_1e5_m_per_s": 3.45, "resistivity_times_mean_free_path_1e-16_ohm_m2": 16.8, "lowest_plasma_frequency_eV": 2.72, "highest_plasma_frequency_eV": 3.74, "resistivity_times_mean_free_path_along_best_axis_1e-16_ohm_m2": 13.9, "resistivity_times_mean_free_path_along_worst_axis_1e-16_ohm_m2": 24.3}, "structure": {"cell": {"a": 7.391, "b": 7.785, "c": 3.999}, "sites": [["Ni", "2a", 0, 0, 0], ["Pd", "4e", 0.25, 0.25, 0], ["Pd", "4h", 0.2946, 0, 0.5], ["Pd", "4j", 0, 0.208, 0.5], ["Al", "2b", 0.5, 0, 0]], "relaxed_in": "r²SCAN", "starting_structure": "a calculated one from the Alexandria database"}, "ground_state": {"method": "r²SCAN", "program": "dft", "energy_above_hull_meV_per_atom": 54, "magnetic_order": "antiferromagnetic"}, "notes_on_the_results": {"notes": ["The plasma frequency is 3.74 eV along a, 3.68 along c and 2.72 along b, with a root mean square of 3.41. On their own k-mesh, these sums have 0.54 states per eV and atom at the Fermi level.", "The resistivity times λ is 13.9 × 10⁻¹⁶ Ω m² along a, 15.2 along c and 24.3 along b, with a harmonic mean of 16.8."]}, "run_times": {"this_property": ["r²SCAN single point with band energies, 89 runs (16 atoms, 384 k-points, spin-polarised): from 46 s (bands at 292 k-points) to 2.4 min (bands at 289 k-points) on 16 vCPUs, summing to 2.1 h.", "BoltzTraP2, band interpolation and Boltzmann transport, 4 runs (16 atoms, 28 bands): from 5 s (99 irreducible k-points) to 21 s (1,826 irreducible k-points) on 4 vCPUs (Intel Xeon), summing to 39 s.", "BoltzTraP2, band interpolation and Boltzmann transport, 2 runs (16 atoms, 28 bands): 79 s (5,216 irreducible k-points) and 11 min (14,300 irreducible k-points) on 32 vCPUs.", "Together these used 40 vCPU-hours."]}}